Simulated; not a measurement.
{"formula": "MgZrSe3", "space_group": "P2_1/m", "property": "Bader charges", "method": {"name": "r²SCAN+rVV10, with Bader's analysis of the density", "program": "our DFT code", "known_error": "In our tests on over 100 crystals, our DFT code's and VASP's mean charges of an element differed by 0.01 e in the median, and by about 0.3 e at most, in perchlorates, where our DFT code's match a calculation with all the electrons."}, "notes": ["Sites are numbered by element in the order of the structure's list, and are given only where an element's atoms differ by 0.05 e or more.", "A Bader charge is not an oxidation state: in a salt it's usually smaller, and in an alloy it also counts how the atoms share the space.", "Our own script averages the atoms' charges, and gives any maximum of the density on a bond between two like atoms of a non-metal or metalloid to those atoms."], "caution": "The crystal's structure or ground state is in some doubt; see the notes after the results.", "structure": {"cell": {"a": 6.796, "b": 3.845, "c": 9.387, "beta": 101.65}, "sites": [["Mg", "2e", 0.2168, 0.25, 0.47], ["Zr", "2e", 0.3483, 0.25, 0.8364], ["Se", "2e", -0.0132, 0.25, 0.678], ["Se", "2e", 0.5392, 0.25, 0.3425], ["Se", "2e", 0.7358, 0.25, -0.01]], "relaxed_in": "r²SCAN+rVV10", "starting_structure": "a calculated one from the Alexandria database"}, "values": {"mean_charges_e": {"Mg": 1.67, "Zr": 2.04, "Se": -1.24}, "charges_of_unlike_sites_e": {"Se1": -1.36, "Se2": -1.34, "Se3": -1.02}, "mean_basin_volumes_Å3": {"Mg": 6.1, "Zr": 13.4, "Se": 33.6}}, "ground_state": {"method": "r²SCAN+rVV10", "program": "our DFT code", "energy_above_hull_meV_per_atom": 50, "magnetic_order": "none"}, "notes_on_the_results": {"notes": ["The remaining notes are on the crystal's structure and ground state.", "The crystal's relaxation moved far from the starting structure.", "At its size, the gap in r²SCAN+rVV10 is typically 20 to 40% too narrow, by our tests, and can be under half the real one."]}, "run_times": {"this_property": ["Our DFT code, r²SCAN+rVV10 single point with Bader charges (10 atoms, 160 k-points): 34 s on 4 vCPUs (AMD EPYC)."]}}